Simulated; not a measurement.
{"formula": "Ni2TaAl", "space_group": "P6_3/mmc", "property": "plasma frequency and Fermi velocity", "method": {"name": "r²SCAN", "program": "The DFT code and BoltzTraP2 26.3.1", "known_error": "In our tests on 28 metals, its plasma frequencies missed the measured ones by 13% in the median and were mostly too high, most of all in the magnets Fe and FeSn, at 1.7 and 2.6 times the measured."}, "notes": ["BoltzTraP2 interpolated the bands from 6732 irreducible k-points. The sums over the Fermi surface are at 300 K, without spin–orbit coupling. The plasma frequency is Drude's, unscreened. All electrons are taken to have one mean free path λ, which isn't calculated. Correlations that make electrons heavier are left out.", "These are the figures of the magnetic order that is given, and can change much with that order."], "caution": "The crystal's structure or ground state is in some doubt; see the notes after the results.", "structure": {"cell": {"a": 4.007, "c": 7.651}, "sites": [["Ni", "4f", "1/3", "2/3", 0.5861], ["Ta", "2c", "1/3", "2/3", 0.25], ["Al", "2a", 0, 0, 0]], "relaxed_in": "r²SCAN", "starting_structure": "a calculated one from the Alexandria database"}, "values": {"plasma_frequency_eV": 2.54, "rms_fermi_velocity_1e5_m_per_s": 2.7, "resistivity_times_mean_free_path_1e-16_ohm_m2": 23.7, "lowest_plasma_frequency_eV": 2.2, "highest_plasma_frequency_eV": 2.7, "resistivity_times_mean_free_path_along_best_axis_1e-16_ohm_m2": 21.9, "resistivity_times_mean_free_path_along_worst_axis_1e-16_ohm_m2": 28.4, "spin_polarisation_of_current_percent": 21}, "ground_state": {"method": "r²SCAN", "program": "dft", "energy_above_hull_meV_per_atom": 0, "magnetic_order": "ferromagnetic", "kind_of_order_is_decided_in_this_method": false}, "notes_on_the_results": {"notes": ["The plasma frequency is 2.70 eV in the ab plane and 2.20 along c, with a root mean square of 2.54.", "The resistivity times λ is 21.9 × 10⁻¹⁶ Ω m² in the ab plane and 28.4 along c, with a harmonic mean of 23.7.", "The mean plasma frequency is 1.98 eV for the majority spin and 1.59 eV for the minority spin, which add in squares. In these sums the two spins have 0.34 and 0.11 states per eV and atom, with root-mean-square velocities of 2.41 and 3.46 × 10⁵ m/s. With one relaxation time, the current's spin polarisation is 21%, in favour of the majority spin.", "The remaining notes are on the crystal's structure and ground state.", "The magnetic order is undecided, since the lowest states are too close to rank with confidence. DFT often gives a metal weak moments that the real one lacks, so this one's may not be real."]}, "run_times": {"this_property": ["r²SCAN single point with band energies, 24 runs (8 atoms, 1,008 k-points, spin-polarised): from 16 s (bands at 76 k-points) to 47 s (bands at 673 k-points) on 16 vCPUs (Intel Xeon), summing to 11 min.", "BoltzTraP2, band interpolation and Boltzmann transport, 5 runs (8 atoms, 12 bands): from 5 s (76 irreducible k-points) to 73 s (2,496 irreducible k-points) on 4 vCPUs (AMD EPYC), summing to 1.7 min.", "BoltzTraP2, band interpolation and Boltzmann transport (8 atoms, 12 bands, 6,732 irreducible k-points): 5.2 min on 32 vCPUs (AMD EPYC).", "Together these used 5.7 vCPU-hours."]}}